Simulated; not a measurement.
{"series": "Ag adatoms on monolayer WS₂, under strain", "what_changes": "the biaxial strain", "about": "These values are gathered from the members' own records, and the series may have further members that aren't given here. A pair of members is compared in the methods that have both. The methods disagree on it if two put it in opposite orders, each by more than any stated margin, and it's otherwise too close to tell if one is within that margin. Signs are counted likewise. A percentage is null where the mean size is within the margin. Agreement between methods doesn't show that they're right.", "quantities": [{"quantity": "barrier for hopping, in the easiest direction, in eV", "methods_and_checks": ["Plane-wave PAW in the DFT code. Sites and paths were searched on a learned potential that was corrected to each member's first method, and were converged in every semilocal one, while any hybrid's values are single points. A barrier for hopping is the highest saddle on the lowest route that was found from the adatom's lowest site to a copy of it, less that site's energy. On flat faces, mostly of metals, r²SCAN+rVV10's barriers have a median error of 26% against 87 measurements, which misses our mark of 20%. Only 9 of them weren't on metals."], "members": [{"member": "no strain", "r²SCAN+rVV10": 0.058, "rev-vdW-DF2": 0.053, "PBEsol": 0.068, "HSE06": 0.04}, {"member": "1.5% of biaxial tension", "r²SCAN+rVV10": 0.061, "rev-vdW-DF2": 0.055, "PBEsol": 0.07, "HSE06": 0.042}, {"member": "3% of biaxial tension", "r²SCAN+rVV10": 0.064, "rev-vdW-DF2": 0.057, "PBEsol": 0.072, "HSE06": 0.045}], "agreement": {"margin": 0.02, "all methods": {"on_each_member's_sign": {"agree": 3, "disagree": 0}, "on_each_pair's_order": {"agree": 0, "disagree": 0, "too_close_to_tell": 3}}, "rev-vdW-DF2 against r²SCAN+rVV10": {"on_each_member's_sign": {"agree": 3, "disagree": 0}, "on_each_pair's_order": {"agree": 0, "disagree": 0, "too_close_to_tell": 3}, "mean_difference": -0.006, "mean_absolute_difference_as_percent_of_the_mean_size": 9.8, "mean_absolute_difference_in_changes_between_members_as_percent_of_their_mean_size": null}, "PBEsol against r²SCAN+rVV10": {"on_each_member's_sign": {"agree": 3, "disagree": 0}, "on_each_pair's_order": {"agree": 0, "disagree": 0, "too_close_to_tell": 3}, "mean_difference": 0.009, "mean_absolute_difference_as_percent_of_the_mean_size": 14.8, "mean_absolute_difference_in_changes_between_members_as_percent_of_their_mean_size": null}, "HSE06 against r²SCAN+rVV10": {"on_each_member's_sign": {"agree": 3, "disagree": 0}, "on_each_pair's_order": {"agree": 0, "disagree": 0, "too_close_to_tell": 3}, "mean_difference": -0.0187, "mean_absolute_difference_as_percent_of_the_mean_size": 30.6, "mean_absolute_difference_in_changes_between_members_as_percent_of_their_mean_size": null}}}, {"quantity": "adsorption energy, in eV", "methods_and_checks": ["Plane-wave PAW in the DFT code. Sites and paths were searched on a learned potential that was corrected to each member's first method, and were converged in every semilocal one, while any hybrid's values are single points. An adsorption energy is from the clean slab and the free atom, and is negative where the atom binds. Against 26 measured adsorption energies of metal atoms, nearly all on metals, r²SCAN+rVV10's median error is 26% (0.53 eV; always guessing the measured median gives 15%), and it binds too strongly in 21. That misses our mark of 10%."], "members": [{"member": "no strain", "r²SCAN+rVV10": -0.704, "rev-vdW-DF2": -0.578, "PBEsol": -0.674, "HSE06+D3(BJ)": -0.714}, {"member": "1.5% of biaxial tension", "r²SCAN+rVV10": -0.711, "rev-vdW-DF2": -0.583, "PBEsol": -0.681, "HSE06+D3(BJ)": -0.713}, {"member": "3% of biaxial tension", "r²SCAN+rVV10": -0.723, "rev-vdW-DF2": -0.591, "PBEsol": -0.693, "HSE06+D3(BJ)": -0.716}], "agreement": {"margin": 0.02, "all methods": {"on_each_member's_sign": {"agree": 3, "disagree": 0}, "on_each_pair's_order": {"agree": 0, "disagree": 0, "too_close_to_tell": 3}}, "rev-vdW-DF2 against r²SCAN+rVV10": {"on_each_member's_sign": {"agree": 3, "disagree": 0}, "on_each_pair's_order": {"agree": 0, "disagree": 0, "too_close_to_tell": 3}, "mean_difference": 0.129, "mean_absolute_difference_as_percent_of_the_mean_size": 18.1, "mean_absolute_difference_in_changes_between_members_as_percent_of_their_mean_size": null}, "PBEsol against r²SCAN+rVV10": {"on_each_member's_sign": {"agree": 3, "disagree": 0}, "on_each_pair's_order": {"agree": 0, "disagree": 0, "too_close_to_tell": 3}, "mean_difference": 0.03, "mean_absolute_difference_as_percent_of_the_mean_size": 4.2, "mean_absolute_difference_in_changes_between_members_as_percent_of_their_mean_size": null}, "HSE06+D3(BJ) against r²SCAN+rVV10": {"on_each_member's_sign": {"agree": 3, "disagree": 0}, "on_each_pair's_order": {"agree": 0, "disagree": 0, "too_close_to_tell": 3}, "mean_difference": -0.00167, "mean_absolute_difference_as_percent_of_the_mean_size": 0.9, "mean_absolute_difference_in_changes_between_members_as_percent_of_their_mean_size": null}}}]}